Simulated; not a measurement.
{"material": "amorphous SiO₂/largely crystalline HfO₂ with an oxide layer of 75% Ga and 25% Ba", "family": "dipole layers between amorphous silica and largely crystalline hafnia", "design": {"dopant": "Ga", "codopant": "Ba", "share": 25}, "added_cations_1e14_per_cm2": {"Ba": 1.81, "Ga": 5.44}, "method": "Learned potentials made this structure. NEP89 quenched the two films, and PET-MAD relaxed them, and then, with every mass set to 25 u, melted the middle of the stack at 5000 K, held it at 3200 K for 4.5 ps, cooled it to 1400 K in 9 ps and then to 100 K, and relaxed it. r²SCAN at 500 eV (PAW, Γ point, dipole correction) then relaxed it for up to 12 steps, towards 0.12 eV/Å. Atoms tagged 0 stayed where the potentials put them, and those tagged 2 moved as one body. The undoped stacks' and crystalline oxides' values were calculated beforehand in the DFT code, with the same PAW files. A threshold shift is the vacuum step of a blank, which is the same stack with a layer of HfO₂, less this stack's.", "check_against_measurements": "This method missed its check: for six elements, differences between mean shifts were 0.32 V off, where 0.25 was allowed and predicting no change gives 0.44. That supports a large change's direction, and not its size. The other quantities are unchecked. No measured shift was compared for Ba. No measured shift was compared for Ga.", "limits": "There is no silicon channel, gate metal or fixed charge, and the layer was put at the interface by hand. The potentials have no explicit long-range electrostatics. PET-MAD's energies favour large dipoles more than r²SCAN's do, so it probably exaggerates differences between layers. The slab's free faces can set its gap. The melt's height is fixed by an assumed volume for each oxide, which the added thickness mostly repeats.", "note": "This is one small glass. Its step scatters from glass to glass by 0.6 to 1.2 V, depending on the layer, so only the mean of many is a prediction. A state's shares are as the DFT code divides it among the atoms, and another division would give other shares.", "zero_of_the_shifts": "The blank only adds HfO₂ to HfO₂, which should shift nothing, yet its vacuum step lies 0.26 ± 0.05 V from that of the stack with no layer, for an unknown cause. So the zero of these shifts is unsure by about that much, and those from the blank were mostly more negative than the measured ones.", "threshold_shift_of_all_cells_V": {"mean": -0.39, "standard_error": 0.079, "cells": 128, "mean_from_the_stack_with_no_layer": -0.126}, "r2SCAN": {"vacuum_step_hafnia_less_silica_eV": -0.878, "slab_gap_eV": 3.02, "highest_filled_state_shares": {"O": 0.95, "Si": 0.0, "Hf": 0.04, "Ga": 0.0, "Ba": 0.0}, "lowest_empty_state_shares": {"O": 0.56, "Si": 0.04, "Hf": 0.04, "Ga": 0.35, "Ba": 0.02}, "threshold_shift_V": -1.121, "largest_force_left_eV_per_angstrom": 0.058, "dopants": {"Ba": {"effective_coordination_number": 6.11, "oxygen_bond_angstrom": 2.776, "share_of_its_oxygens_on_Si": 0.0, "share_of_its_oxygens_on_Hf": 0.93}, "Ga": {"effective_coordination_number": 3.71, "oxygen_bond_angstrom": 1.836, "share_of_its_oxygens_on_Si": 0.59, "share_of_its_oxygens_on_Hf": 0.35}}, "Si_O_Si_bridges": 43, "oxygens_on_one_Si": 10, "O_O_bonds": 0}, "HSE06_on_that_structure": {"vacuum_step_hafnia_less_silica_eV": -0.943, "slab_gap_eV": 4.09}, "structure_from_the_learned_potentials": {"cell_angstrom": [10.5, 10.5, 29.0], "elements": "O O O O Si O O Si O O O Si O O Si O O Si O O O O O O O O O O Si O Si O Si O O Si O Si O O O O Si O Si O O Si O O Si Si Si O O Si O O O O O Si Si O Si Si O Si Si Si O O O O O O O O O O O Hf Hf O Hf Hf O O O O O O O O O O O O O Hf O Hf O Hf O O O Hf O O O O Hf O O O O O Hf O Hf O Hf Hf Hf Hf Hf Hf Hf Hf O O O Hf Hf O O Hf O O O Hf O Hf O O O O O Ga Ga Ga O Ba Ga O O O Ga Ba O Ga O", "tags": "1011110101001111001100110100100110001000100101010101011100000001010010011121111122212121112221212222221212111222111122121121111121221222222211121111111111111111111", "positions_angstrom": [[0.97, 1.922, 9.961], [8.316, 8.392, 5.493], [4.129, 4.753, 12.26], [2.396, 2.839, 11.859], [1.093, 1.978, 11.568], [8.392, 4.623, 12.926], [6.318, 6.711, 5.315], [3.555, 3.38, 12.85], [1.421, 1.264, 5.568], [6.811, 0.719, 10.014], [6.534, 1.057, 5.993], [5.37, 5.598, 6.006], [5.187, 9.099, 10.168], [4.305, 5.012, 9.593], [9.116, 7.589, 10.916], [10.349, 2.506, 12.479], [9.181, 1.003, 5.635], [1.27, 0.757, 8.865], [8.75, 0.057, 11.775], [7.59, 2.418, 11.905], [0.269, 9.429, 5.769], [5.67, 9.144, 5.801], [8.19, 7.114, 12.166], [3.394, 7.438, 9.195], [2.613, 5.385, 7.609], [6.518, 4.688, 11.026], [7.86, 4.992, 8.171], [8.038, 2.604, 7.351], [5.013, 5.292, 11.024], [3.978, 0.631, 5.769], [2.709, 4.539, 6.225], [9.457, 6.321, 9.977], [4.1, 7.99, 10.569], [3.137, 3.019, 6.522], [5.168, 0.045, 8.067], [8.206, 8.943, 8.393], [1.262, 9.789, 9.476], [0.126, 0.5, 6.152], [1.202, 4.577, 5.633], [2.591, 0.856, 7.939], [2.988, 3.495, 14.333], [9.595, 8.329, 7.815], [6.825, 8.054, 6.076], [5.06, 6.877, 11.247], [2.78, 1.459, 6.438], [4.31, 0.918, 10.644], [8.992, 4.563, 5.831], [8.451, 6.291, 13.556], [10.44, 6.802, 5.841], [6.182, 0.242, 12.461], [10.389, 5.257, 6.314], [4.683, 0.825, 12.262], [3.793, 6.082, 8.45], [10.498, 8.196, 11.723], [8.977, 3.886, 10.25], [7.383, 0.827, 11.534], [3.939, 5.173, 5.338], [8.042, 10.459, 7.828], [7.034, 8.044, 7.705], [0.086, 0.824, 7.764], [4.993, 6.322, 7.407], [9.786, 8.22, 6.199], [7.77, 4.099, 6.821], [8.334, 8.678, 9.991], [9.235, 4.966, 9.04], [5.34, 0.109, 9.653], [6.305, 4.276, 6.163], [5.329, 0.082, 6.444], [7.86, 3.926, 11.442], [7.97, 1.132, 6.716], [10.423, 5.112, 7.948], [2.901, 8.384, 11.55], [0.033, 5.047, 17.878], [7.06, 4.367, 18.669], [5.747, 7.064, 23.631], [9.85, 6.96, 20.008], [2.553, 1.241, 18.332], [5.894, 7.046, 17.757], [1.406, 9.897, 19.643], [0.749, 1.671, 15.479], [8.51, 1.813, 21.869], [1.79, 8.81, 23.258], [4.376, 0.061, 22.158], [10.493, 9.367, 17.423], [9.623, 3.563, 22.158], [0.911, 5.117, 19.695], [5.788, 5.307, 21.675], [4.498, 9.968, 19.672], [3.327, 0.464, 15.68], [7.11, 6.748, 19.905], [8.189, 7.059, 23.684], [2.937, 0.06, 23.682], [3.261, 5.311, 21.87], [9.613, 3.979, 20.02], [0.496, 7.062, 23.63], [4.612, 3.655, 20.073], [5.747, 3.56, 23.633], [0.539, 8.809, 21.673], [2.937, 3.56, 23.685], [1.789, 5.31, 23.257], [8.188, 0.06, 23.682], [7.042, 8.809, 23.259], [9.682, 4.075, 15.365], [1.79, 1.808, 23.258], [4.452, 7.2, 20.054], [0.538, 5.311, 21.671], [10.03, 1.72, 17.845], [9.848, 8.925, 19.226], [2.1, 8.108, 14.4], [3.26, 1.812, 21.869], [8.512, 8.81, 21.869], [8.509, 5.312, 21.868], [7.268, 7.856, 16.429], [10.48, 9.728, 14.305], [5.887, 9.496, 17.388], [1.899, 6.784, 19.186], [8.188, 3.562, 23.685], [5.788, 1.802, 21.676], [2.817, 8.512, 19.528], [0.537, 1.802, 21.674], [0.204, 3.325, 16.822], [5.034, 1.899, 17.767], [7.04, 1.809, 23.26], [6.102, 8.489, 19.285], [9.795, 0.111, 16.084], [8.534, 5.671, 18.96], [5.485, 5.445, 19.336], [3.579, 3.104, 18.433], [4.375, 3.562, 22.162], [0.872, 1.343, 19.489], [2.937, 7.06, 23.683], [5.788, 8.808, 21.675], [9.65, 0.287, 20.077], [9.626, 0.061, 22.156], [7.04, 5.31, 23.26], [3.26, 8.81, 21.868], [0.497, 3.562, 23.627], [4.375, 7.062, 22.159], [5.748, 0.062, 23.631], [0.496, 0.061, 23.63], [3.144, 8.76, 17.624], [4.221, 0.047, 17.608], [2.218, 3.479, 16.784], [9.626, 7.061, 22.156], [4.772, 2.328, 12.834], [9.986, 6.54, 14.026], [8.174, 9.555, 15.942], [1.777, 3.326, 19.566], [7.907, 9.254, 19.055], [2.833, 9.732, 14.424], [2.51, 2.152, 15.462], [0.388, 8.036, 13.678], [8.655, 6.98, 17.452], [2.516, 6.419, 16.556], [9.839, 0.53, 13.111], [1.069, 0.404, 12.125], [7.412, 6.706, 14.705], [8.852, 1.423, 14.435], [1.428, 9.305, 11.144], [7.293, 1.833, 19.312], [3.603, 10.454, 13.019], [9.298, 3.129, 13.921], [4.088, 4.993, 17.944]]}, "structure_after_r2SCAN": {"cell_angstrom": [10.5, 10.5, 29.0], "elements": "O O O O Si O O Si O O O Si O O Si O O Si O O O O O O O O O O Si O Si O Si O O Si O Si O O O O Si O Si O O Si O O Si Si Si O O Si O O O O O Si Si O Si Si O Si Si Si O O O O O O O O O O O Hf Hf O Hf Hf O O O O O O O O O O O O O Hf O Hf O Hf O O O Hf O O O O Hf O O O O O Hf O Hf O Hf Hf Hf Hf Hf Hf Hf Hf O O O Hf Hf O O Hf O O O Hf O Hf O O O O O Ga Ga Ga O Ba Ga O O O Ga Ba O Ga O", "tags": "1011110101001111001100110100100110001000100101010101011100000001010010011121111122212121112221212222221212111222111122121121111121221222222211121111111111111111111", "positions_angstrom": [[0.996, 1.892, 9.989], [8.316, 8.392, 5.493], [4.155, 4.658, 12.289], [2.456, 2.725, 11.902], [1.116, 1.923, 11.602], [8.354, 4.565, 12.884], [6.318, 6.711, 5.315], [3.613, 3.267, 12.888], [1.421, 1.264, 5.568], [6.848, 0.67, 9.978], [6.534, 1.057, 5.993], [5.37, 5.598, 6.006], [5.207, 9.053, 10.162], [4.276, 5.004, 9.599], [9.094, 7.563, 10.919], [10.374, 2.486, 12.462], [9.181, 1.003, 5.635], [1.27, 0.757, 8.865], [8.863, 0.064, 11.661], [7.606, 2.379, 11.86], [0.269, 9.429, 5.769], [5.67, 9.144, 5.801], [8.179, 7.081, 12.174], [3.401, 7.437, 9.191], [2.613, 5.385, 7.609], [6.497, 4.648, 10.987], [7.86, 4.992, 8.171], [8.038, 2.604, 7.351], [4.989, 5.247, 11.035], [3.978, 0.631, 5.769], [2.709, 4.539, 6.225], [9.446, 6.306, 9.973], [4.099, 7.968, 10.576], [3.137, 3.019, 6.522], [5.168, 0.045, 8.067], [8.206, 8.943, 8.393], [1.263, 9.782, 9.458], [0.126, 0.5, 6.152], [1.202, 4.577, 5.633], [2.591, 0.856, 7.939], [3.049, 3.342, 14.381], [9.595, 8.329, 7.815], [6.825, 8.054, 6.076], [5.011, 6.832, 11.284], [2.78, 1.459, 6.438], [4.372, 0.878, 10.667], [8.992, 4.563, 5.831], [8.447, 6.195, 13.533], [10.44, 6.802, 5.841], [6.294, 0.168, 12.427], [10.389, 5.257, 6.314], [4.786, 0.738, 12.273], [3.793, 6.082, 8.45], [10.494, 8.133, 11.689], [8.974, 3.867, 10.224], [7.462, 0.784, 11.481], [3.939, 5.173, 5.338], [8.042, 10.459, 7.828], [7.034, 8.044, 7.705], [0.086, 0.824, 7.764], [4.993, 6.322, 7.407], [9.786, 8.22, 6.199], [7.77, 4.099, 6.821], [8.312, 8.645, 9.986], [9.235, 4.966, 9.04], [5.369, 0.068, 9.652], [6.305, 4.276, 6.163], [5.329, 0.082, 6.444], [7.844, 3.893, 11.404], [7.97, 1.132, 6.716], [10.423, 5.112, 7.948], [2.882, 8.368, 11.532], [-0.138, 4.717, 17.838], [7.036, 4.014, 18.584], [5.683, 6.642, 23.565], [9.815, 6.565, 19.955], [2.443, 0.856, 18.267], [5.908, 6.667, 17.7], [1.293, 9.473, 19.552], [0.691, 1.471, 15.329], [8.446, 1.39, 21.803], [1.726, 8.387, 23.192], [4.312, -0.361, 22.092], [10.413, 9.149, 17.333], [9.56, 3.141, 22.092], [0.823, 4.724, 19.633], [5.724, 4.885, 21.609], [4.372, 9.549, 19.623], [3.251, 0.241, 15.653], [7.044, 6.374, 19.874], [8.125, 6.637, 23.618], [2.873, -0.362, 23.616], [3.197, 4.889, 21.804], [9.525, 3.59, 19.955], [0.432, 6.64, 23.564], [4.543, 3.263, 20.014], [5.683, 3.138, 23.567], [0.475, 8.387, 21.607], [2.874, 3.138, 23.62], [1.725, 4.888, 23.192], [8.124, -0.362, 23.616], [6.978, 8.387, 23.193], [9.582, 3.89, 15.327], [1.726, 1.386, 23.192], [4.37, 6.773, 19.976], [0.474, 4.889, 21.606], [9.914, 1.416, 17.711], [9.658, 8.497, 19.04], [2.109, 7.949, 14.316], [3.196, 1.39, 21.803], [8.448, 8.388, 21.803], [8.445, 4.889, 21.802], [7.227, 7.697, 16.469], [10.375, 9.522, 14.256], [5.741, 9.095, 17.292], [1.869, 6.322, 19.054], [8.124, 3.14, 23.619], [5.724, 1.38, 21.61], [2.686, 8.085, 19.478], [0.473, 1.379, 21.608], [0.094, 3.055, 16.743], [4.949, 1.496, 17.776], [6.976, 1.386, 23.194], [5.977, 8.099, 19.271], [9.712, -0.088, 16.052], [8.474, 5.342, 18.891], [5.45, 5.032, 19.286], [3.496, 2.72, 18.402], [4.311, 3.14, 22.096], [0.758, 0.925, 19.413], [2.874, 6.638, 23.617], [5.724, 8.386, 21.609], [9.558, -0.127, 19.971], [9.562, -0.361, 22.09], [6.976, 4.888, 23.194], [3.196, 8.388, 21.802], [0.433, 3.14, 23.562], [4.312, 6.64, 22.093], [5.684, -0.361, 23.565], [0.432, -0.361, 23.564], [3.045, 8.374, 17.581], [4.096, -0.322, 17.58], [2.115, 3.188, 16.779], [9.562, 6.639, 22.09], [4.845, 2.234, 12.865], [10.003, 6.371, 13.951], [8.05, 9.438, 15.967], [1.682, 2.934, 19.511], [7.719, 8.971, 19.014], [2.861, 9.553, 14.333], [2.455, 1.939, 15.408], [0.396, 7.876, 13.643], [8.692, 6.942, 17.58], [2.736, 6.045, 16.43], [9.87, 0.407, 13.112], [1.115, 0.342, 12.163], [7.435, 6.581, 14.714], [8.782, 1.275, 14.344], [1.395, 9.264, 11.118], [7.251, 1.449, 19.236], [3.755, 10.314, 13.03], [9.222, 2.988, 13.855], [4.137, 4.538, 17.834]]}, "run_times": ["melt and quench of 2 cells with the learned potential PET-MAD, 64 runs (163 atoms): 2,168 to 7,586 s each on 4 vCPUs (AMD EPYC, Intel Xeon).", "r²SCAN relaxation, 128 runs (163 atoms): 116 to 710 s each on 16 vCPUs (AMD EPYC, Intel Xeon).", "HSE06 single point, 4 runs (163 atoms): 454 to 679 s each on 16 vCPUs (AMD EPYC)."]}